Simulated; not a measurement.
{"formula": "AgIn4AlTe8", "space_group": "P-42m", "property": "piezoelectric response", "method": {"name": "r²SCAN+rVV10, from the Berry phases and stresses of strained cells, the Born charges and the vibrations at Γ, at 0 K, with the response to a field in r²SCAN", "program": "dft", "known_error": "In our tests of r²SCAN on three crystals like wurtzite, d₃₃ was 2 to 20% from the measured one, and a soft crystal's coefficients, or those whose electrons' and atoms' parts largely cancel, can be much further off."}, "notes": ["The coefficients are the independent ones of one domain, in Voigt's notation, with x along a and y in the plane of a and b. e is for a held strain, and d for a free crystal. Both change sign in the inverted crystal.", "The values leave out spin–orbit coupling.", "The remaining notes are on the crystal's structure and ground state.", "r²SCAN+rVV10 puts Cu's and Ag's filled d levels too high, so such a compound's gap is typically 0.6 to 1.1 eV too narrow, and can close.", "With spin–orbit coupling a gap in r²SCAN+rVV10 is usually too narrow, so it needn't be nearer the real one than the gap without."], "caution": "Some of these results are doubtful; see the notes after them.", "values": {"largest_longitudinal_e_C_per_m2": 0.19, "largest_longitudinal_d_pC_per_N": 4.8, "largest_shear_d_pC_per_N": 8.9, "size_of_hydrostatic_d_pC_per_N": 0.0, "largest_longitudinal_g_mV_m_per_N": 44.5, "largest_thickness_coupling_k2_percent": 0.6, "largest_shear_thickness_coupling_k2_percent": 1.4, "largest_clamped_film_e31f_C_per_m2": 0.2, "largest_harvesting_figure_GPa": 0.4, "e_C_per_m2": {"e14": -0.15, "e36": -0.2}, "d_pC_per_N": {"d14": -8.0, "d36": -8.9}, "elastic_constants_GPa": {"C11": 43.5, "C12": 25.4, "C13": 22.9, "C33": 39.4, "C44": 18.9, "C66": 22.5}}, "structure": {"cell": {"a": 6.226, "c": 12.391}, "sites": [["Ag", "1a", 0, 0, 0], ["In", "4m", 0, 0.5, 0.2494], ["Al", "1b", 0.5, 0.5, 0.5], ["Te", "4n", 0.2373, 0.2373, 0.3963], ["Te", "4n", 0.2709, 0.2709, 0.8852]], "relaxed_in": "r²SCAN+rVV10", "starting_structure": "a calculated one, made by putting other elements into a structure from the Materials Project or the Crystallography Open Database and relaxing it with the learned potential PET-OMat"}, "ground_state": {"method": "r²SCAN+rVV10", "program": "dft", "energy_above_hull_meV_per_atom": 8, "magnetic_order": "none"}, "notes_on_the_results": {"notes": ["The longitudinal e is largest in size along (x, y, z) = (0.58, 0.58, 0.58), at −0.19 C/m². Of that, +0.54 comes from the electrons with the atoms held, and −0.73 from the atoms' shifts.", "A plate's most nearly longitudinal thickness vibration has a coupling k² of up to 0.6%, with the plate's normal along (x, y, z) = (0.56, 0.56, 0.62). Along it, the static permittivity with the cell held is 11.9, and the stiffness against stretching is 56 GPa. A shear thickness vibration's k² is up to 1.4%, with the normal along (x, y, z) = (0.69, 0.00, 0.73). Its motion is along (x, y, z) = (0.00, 1.00, 0.00), with an e of 0.17 C/m² in size and a stiffness at zero field of 20.6 GPa. The static permittivity along that normal is 11.7.", "In a film that its substrate holds in the plane, the transverse coefficient e₃₁,f, which is the charge on its faces for a stretch in the plane, is up to 0.20 C/m² in size, with the film's normal along c. With that normal, e₃₁,f is −0.20 C/m² for a stretch along (x, y, z) = (0.71, 0.71, 0.00), against +0.20 for one across that. Of the −0.20, +0.39 comes from the electrons with the atoms held, and −0.59 from the atoms' shifts, to which the vibration at 179 cm⁻¹ (68% In and 32% Te, by kinetic energy) gives −0.40. The harvesting figure e₃₁,f²/ε is up to 0.40 GPa, with the normal along c, where the film's relative permittivity is 11.3.", "In size, the largest longitudinal d is 4.8 pC/N, along (x, y, z) = (0.58, 0.58, 0.58). The largest voltage coefficient g of a plate with electrodes on its faces, which is d over the free crystal's permittivity, both along its normal, is 44.5 mV m/N, along (x, y, z) = (0.57, 0.57, 0.59). The largest shear coefficient of any cut is 8.9 pC/N in size, with the field along c, and the shear in the plane normal to the field. The crystal isn't polar, so an equal pressure on all sides gives no polarisation.", "The electrons' and the atoms' parts largely cancel, so e and the figures that follow from it are rough."]}, "run_times": {"this_property": ["r²SCAN+rVV10 finite-difference Γ-point phonons with their ground state (14 atoms, 75 k-points): 6.6 min on 16 vCPUs (Intel Xeon).", "r²SCAN DFPT permittivity and Born charges with their ground state (14 atoms, 75 k-points, 196-point k-mesh for the density and further k-points of its own for the field's response): 2.6 min on 16 vCPUs (AMD EPYC).", "r²SCAN+rVV10 single point with Berry-phase polarisation, 5 runs (14 atoms, 256 k-points): 26 to 63 s each on 16 vCPUs, summing to 3.3 min.", "Together these used 3.3 vCPU-hours."]}}